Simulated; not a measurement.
{"formula": "NaNiO2", "space_group": "C2/m", "property": "relaxed structure and ground state", "method": {"name": "revPBE", "program": "dft", "in_general": "The crystal is relaxed with density functional theory in a plane-wave PAW code, using revPBE, a GGA functional, with spin. DFT starts from a learned potential's guess (PET-MAD or PET-OMat) where that lies near the starting structure, and from the starting structure too where the guess goes far. A few collinear magnetic orders are tried wherever a moment survives, and the relaxation keeps the starting symmetry unless such an order lowers it. All this is at 0 K, for perfectly ordered crystals, without zero-point energy, spin–orbit coupling, a Hubbard U or long-range dispersion forces."}, "caution": "Some of these results are doubtful; see the notes after them.", "structure": {"cell": {"a": 5.569, "b": 2.873, "c": 5.706, "beta": 111.67}, "sites": [["Na", "2a", 0, 0, 0], ["Ni", "2d", 0, 0.5, 0.5], ["O", "4i", 0.2075, 0, 0.6944]], "relaxed_in": "revPBE", "starting_structure": "a measured one from the Crystallography Open Database", "before_relaxation": {"space_group": "C2/m", "cell": {"a": 5.33, "b": 2.86, "c": 5.59, "beta": 110.5}, "sites": [["Na", "2a", 0, 0, 0], ["Ni", "2d", 0, 0.5, 0.5], ["O", "4i", 0.222, 0, 0.705]]}}, "values": {"volume_Å3_per_atom": 10.61, "density_g_per_cm3": 4.45, "formation_energy_eV_per_atom": -0.99, "band_gap_eV": 0.25, "least_direct_gap_eV": 0.65, "magnetic_order": "antiferromagnetic", "net_spin_moment_μB_per_formula_unit": 0.0, "largest_atomic_spin_moment_μB": 0.71}, "measured": ["Measured at an unlisted temperature: a = 5.330 Å, b = 2.860 Å, c = 5.590 Å and β = 110.50° (Dyer et al., Journal of the American Chemical Society 76, 1499, 1954; COD 4124638). The relaxed volume is 6.3% larger. In the measured cell, the relaxed fractional coordinates put every atom within 0.08 Å of its measured place."], "notes_on_the_results": {"notes": ["Relaxed NaNiO₂: space group C2/m, 4 atoms in the primitive cell, 10.61 Å³ per atom, 4.45 g/cm³", "Neighbours: Na has 6 O (4 at 2.38 and 2 at 2.42 Å) [NaO₆ octahedron, angles 74 to 106°]. Ni has 6 O (4 at 1.92 and 2 at 2.28 Å) [NiO₆ octahedron, uneven bonds, angles 83 to 97°]. O has 3 Ni (2 at 1.92 and 1 at 2.28 Å, the nearest two 97° apart) and 3 Na (2 at 2.38 and 1 at 2.42 Å). The shortest Na–Na distance is 2.87 Å, Ni–Ni 2.87 Å and Na–Ni 3.17 Å.", "Formation energy: −0.990 eV per atom, from bcc Na (space group Im-3m), ferromagnetic fcc Ni (space group Fm-3m) and O₂ molecules.", "Magnetism: undecided, since the lowest states are too close to rank with confidence. One has a net moment of 1.0 μB per formula unit, and the results here are for another, which is antiferromagnetic, with no net moment. Spins are parallel out to 5.13 Å, and opposed in all of the Ni–Ni pairs at 5.54 Å and in none at 5.57 Å. The spins form alternating (001) layers, 5.3 Å apart. The moments within atomic spheres, whose radii are about 0.4 of each atom's shortest bond and so grow with it, are Ni ±0.71, O ±0.11 μB.", "This is the lowest state found from 12 collinear starts. On the structure relaxed from parallel spins, rougher runs with fewer k-points give the states these energies in meV per Ni, by the share of Ni–Ni pairs that are opposed: this order (none at 2.87 Å, none at 3.13 Å, all at 5.54 Å, none at 5.57 Å, all at 5.71 Å and none at 5.75 Å), −0.9; none at 2.87 Å, none at 3.13 Å, half at 5.54 Å, none at 5.57 Å, half at 5.71 Å and none at 5.75 Å, −0.4; parallel, 0; none at 2.87 Å, half at 3.13 Å, half at 5.54 Å, all at 5.57 Å, none at 5.71 Å and none at 5.75 Å, +0.1; all at 2.87 Å, half at 3.13 Å, half at 5.54 Å, none at 5.57 Å, all at 5.71 Å and none at 5.75 Å, +5.5. With the full k-points, and relaxed only where that promised a gain, this state lies 0.8 meV per Ni below parallel spins. Relaxing this order promised next to no gain, so its structure is the one to which the parallel start relaxed. The gap depends on the order: in revPBE and on the same k-points, the other state, with a net moment of 1.0 μB per formula unit, has a gap that is 0.15 eV narrower. In the rougher runs, an opposed order at +0.1 meV per Ni has a gap in revPBE that is 0.21 eV wider than parallel spins'. The list leaves out further states, from +0.4 up.", "Band gap (revPBE): 0.25 eV, indirect. The least direct gap is 0.65 eV. That is in the zone of the magnetic cell, which is twice as large as the crystal's primitive cell and folds its bands."]}, "run_times": {"this_calculation": ["revPBE single point, 21 runs: from 3 s (4 atoms, 288 k-points, light settings) to 9 s (8 atoms, 144 k-points, spin-polarised, light settings) on 4 vCPUs (AMD EPYC), summing to 2.0 min.", "revPBE single point (16 atoms, 108 k-points, spin-polarised, light settings): 15 s on 16 vCPUs (AMD EPYC).", "revPBE relaxation (4 atoms, 500 k-points, spin-polarised, 7 steps): 9 s on 4 vCPUs (AMD EPYC).", "revPBE single point with band energies (8 atoms, 507 k-points, bands at 416 k-points, spin-polarised): 16 s on 16 vCPUs (AMD EPYC).", "revPBE single point with band energies, 2 runs (8 atoms, 507 k-points, spin-polarised): 8 s (bands at 15 k-points) and 9 s (bands at 29 k-points) on 4 vCPUs (AMD EPYC).", "Together these used 18 vCPU-minutes."]}}